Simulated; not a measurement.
{"defect": "a vacancy of O", "place": "4.7 Å from the electrode's outer plane at interface 2, in the monoclinic HfO₂", "stack": "monoclinic HfO₂(010) between TiN(001) electrodes with 3.7 more O per nm²", "series": ["A vacancy of O (3-fold in the interior), in a stack of monoclinic HfO₂(010) between TiN(001) electrodes with 3.7 more O per nm², by its depth"], "model": "The clean cell has 296 atoms and an area of 107 Å², with sides of 10.6 and 10.7 Å. It repeats the electrode and the oxide with no vacuum, so it's a shorted capacitor with two interfaces, whose outer planes of metal are 21.8 Å apart. The electrode is 5 atomic planes of rock-salt TiN(001). It's strained by +2.5% and −3.0% in the plane, to fit the oxide, which has r²SCAN's lattice. The oxide has 4 O atoms beyond its formula for each interface. From interface 1 to 2, its planes of 8 cations have 12, 16, 16, 16, 16, 16, 16 and 12 O atoms before, between and after them. The learned potential PET-MAD annealed its faces from 2200 K, with springs that kept the electrode whole and the layers from mixing. r²SCAN took the lowest of 3 such stacks, tried 14 local disturbances on it (none of the last round lowered it by over 0.06 eV), and relaxed its atoms and period. It is one model, and a real interface has many structures. ", "method": "Plane-wave PAW DFT, with waves that fade out about a cutoff of 510 eV and end at 561, a shifted 2×2×1 k-mesh and 0.2 eV of Gaussian smearing, extrapolated to none. The meta-GGA r²SCAN and the screened hybrid HSE06 each relaxed all the atoms, and the meta-GGA LAK is a single point on r²SCAN's structures. Each functional's last run had a search for lower electronic states, and a free spin unless a note says otherwise. A hybrid gives the oxide the widest gap of these, and is the least suited to the metal. The learned potential PET-MAD relaxed 8 starts at this site. r²SCAN relaxed 1 of the resulting forms and the unrelaxed site, and then the lowest with its ions moved as for a higher and a lower charge. HSE06 began from r²SCAN's lowest, from any near rival of another charge, from the unrelaxed site, and with those moves if a level lay near the Fermi level. Before r²SCAN's lowest form was chosen, another learned potential relaxed 64 distortions of the best so far, which gave no new form to try. The lattice is the clean stack's. Every formation energy includes r²SCAN's step to a 4×4×1 mesh, which is −0.02 eV. The oxide's band edges are its bulk's in the same functional, lined up by the potential at its inner atoms. The cell is neutral, so any charge on the defect comes from the electrodes, whose Fermi level sets it. Every value is for this cell's 9.4 × 10¹³ defects per cm², with no correction to a lone defect. Inside the oxide that density favours smaller charges, lowers a positive defect's levels and raises a negative one's. No value has vibrations or temperature.", "known_errors": "Against 10 measured barriers for electrons, in stacks with stoichiometric interfaces, HSE06 was 1.34 eV off on average (42% of their size), mostly too low. That failed our check, as it did no better between like cases than predicting no change. Against 8 measured barriers for electrons, in stacks with oxidised interfaces, HSE06 was 0.80 eV off on average (25% of their size), mostly too low. That failed our check, as it did no better between like cases than predicting no change. A defect's shift of the barrier had the measured sign in 9 of 9 cases in HSE06, as a median over sites, though 7 of those medians were under 0.1 eV. No formation energy or size of a shift was checked. Where this model's barriers differ from a real gate's, a defect inside the oxide can take another charge there, and its energy differs by about its charge times that. In r²SCAN, doubling the cell's area (at one k-point) lowered the formation energies of charged defects inside the oxide by 0.07 to 0.21 eV in HfO₂ (four cases, averaging 3.5% of their mean size) and by 0.4 to 0.5 eV in SiO₂ (three, 23%). It moved two in amorphous Al₂O₃ by −0.1 and +0.7 eV, the second of which had rebuilt the small cell's glass, and two at an interface by up to 0.06 eV. A harder search, from other random starts, agreed within 0.02 eV in 22 of 23 sampled cases, and lowered one O vacancy in a glass by 1.4 eV (23%). Both used only PET-MAD. Further starts from another learned potential lowered 5 of 50 cases by over 0.1 eV, by a median of 0.4 eV (19%) and up to 4.8, and the method says whether this case had those. No search annealed, so a lower form can still be missed, above all in a glass.", "notes": ["It's only metastable here: a relaxation in which the vacancy hopped or its surroundings rebonded gave a lower formation energy, of about 3.98 eV in r²SCAN.", "In HSE06 and r²SCAN the bonding also changed over 5 Å from the defect (N21–Hf278 and Hf130–O149), which is particular to this model, and the bands' shifts include that dipole.", "In HSE06 charge 0 is only 0.03 eV higher."], "conventions": "A formation energy exchanges atoms with O₂ molecules. Edges and peaks count from the Fermi level, and the near atoms' places from the defect, with z rising through the oxide from interface 1 to 2. The barrier runs from the Fermi level to the oxide's conduction edge, and HSE06's is for its own relaxed stack. The bands' shift fades towards a far electrode because the two are shorted. A peak is one in the density of Kohn–Sham states on the oxide's atoms near the defect, between −5 and +2.8 eV, and isn't a charge transition level. An orbital of both spins that lay wholly on those atoms would count as two states. The defect's charge state counts from the clean site, and is inferred from the count of electrons, the spin and the electrode's gain of Bader electrons, where those agree. Other charge states are given if they were found within 0.7 eV in r²SCAN, or 0.35 in HSE06. The electrode's gain is a tenth to four fifths of the charge, since the oxide's polarisation offsets part of it, and its outer layer can take part. The energy of moving this site's O atom elsewhere is the vacancy's formation energy plus that of the O in its new place, in a separate cell with r²SCAN's structure, so the two don't interact. A negative scavenging energy means that the electrode's interior would take it. An O that is added at the interface often takes another's site and pushes that one along it or into the oxide, so its energy depends on this model's structure.", "the_site_in_the_clean_stack_in_r²SCAN": [{"atom": "O259", "bonds_angstrom": ["Hf 1.98", "Hf 2.04", "Hf 2.18"], "bader_charge": -1.33}], "formation_energy_eV": {"HSE06": 6.33, "LAK": 6.3, "r²SCAN": 6.32}, "inferred_charge_state": {"HSE06": "+1", "LAK": "+1", "r²SCAN": "+1"}, "other_charge_states_found_eV_higher": {"HSE06": {"0": 0.03}}, "scavenging_energies_eV": {"on an inner site of the electrode's N, which is pushed towards the interface or into it": {"HSE06": 7.35, "LAK": 7.57, "r²SCAN": 7.25}, "in a vacancy of N that the electrode already has": {"HSE06": 2.52, "LAK": 2.12, "r²SCAN": 1.98}}, "moving_its_O_to_the_nearer_interface_eV": {"HSE06": 4.09, "LAK": 4.03, "r²SCAN": 3.97}, "electron_barrier_of_the_clean_interface_eV": {"HSE06": 1.87, "LAK": 1.81, "r²SCAN": 1.71}, "agreement_of_the_functionals": {"formation_energy": "the same sign in all, with a spread of 0.03 eV, or 0% of its mean size"}, "relaxed_structure": {"HSE06": {"bonds_angstrom": {"Hf275": {"O261": 1.98, "O283": 1.98, "O271": 2.06, "O296": 2.17, "O265": 2.26}, "Hf251": {"O235": 2.02, "O238": 2.07, "O263": 2.1, "O247": 2.11, "O241": 2.2, "O268": 2.35}, "Hf255": {"O272": 1.99, "O244": 2.07, "O265": 2.07, "O247": 2.07, "O262": 2.13, "O239": 2.27}}, "distances_across_the_vacancy_angstrom": {"Hf251–Hf255": {"now": 3.55, "clean": 3.36}, "Hf275–Hf255": {"now": 3.6, "clean": 3.51}, "Hf275–Hf251": {"now": 3.76, "clean": 3.72}}, "new_bonds_between_host_atoms_angstrom": {"N21–Hf278": 2.65}, "broken_bonds_angstrom": {"Hf130–O149": 2.99, "O258–Hf278": 3.03}, "largest_move_of_a_host_atom_angstrom": {"within 5 Å": 0.32, "beyond": 0.32}, "near_atoms_angstrom": {"Hf275": [-1.2, 0.96, 1.25], "Hf251": [-0.24, -1.68, -1.26], "Hf255": [1.7, 1.28, -0.86], "O265": [0.31, 2.32, 0.27], "O247": [1.41, -0.51, -1.87], "O271": [-2.58, -0.25, 0.31], "O272": [2.67, 0.12, 0.44], "O268": [1.17, -2.5, 0.43], "O235": [-1.17, -0.52, -2.63], "O263": [-1.5, -2.59, 0.15], "O286": [1.02, -0.94, 2.75], "O239": [0.18, 2.03, -2.38], "O261": [-2.22, 2.29, 0.2], "O283": [-0.51, 2.07, 2.73], "Hf280": [2.63, -1.4, 1.77], "O296": [-2.44, -0.04, 2.72], "Hf249": [-1.05, 3.35, -1.25], "O238": [0.99, -2.95, -2.34], "O262": [3.12, 2.54, 0.08], "O241": [-1.65, -3.01, -2.32], "O244": [2.84, 2.1, -2.38]}}, "r²SCAN": {"bonds_angstrom": {"Hf275": {"O283": 1.98, "O261": 1.98, "O271": 2.05, "O296": 2.17, "O265": 2.26}, "Hf251": {"O235": 2.02, "O238": 2.08, "O263": 2.1, "O247": 2.11, "O241": 2.21, "O268": 2.35}, "Hf255": {"O272": 1.99, "O244": 2.07, "O265": 2.07, "O247": 2.08, "O262": 2.13, "O239": 2.27}}, "distances_across_the_vacancy_angstrom": {"Hf251–Hf255": {"now": 3.56, "clean": 3.37}, "Hf275–Hf255": {"now": 3.57, "clean": 3.5}, "Hf275–Hf251": {"now": 3.72, "clean": 3.71}}, "new_bonds_between_host_atoms_angstrom": {"N21–Hf278": 2.65}, "broken_bonds_angstrom": {"Hf130–O149": 3.04, "O258–Hf278": 3.06}, "largest_move_of_a_host_atom_angstrom": {"within 5 Å": 0.32, "beyond": 0.34}}}, "other_minima_without_the_electronic_search": {"HSE06": [{"eV_higher": 0.22}]}, "electrons": {"HSE06": {"oxide_edges_nearest_the_defect_in_the_clean_stack_eV": {"valence": -3.81, "conduction": 1.87}, "those_edges_as_the_layer_of_defects_shifts_them_eV": {"valence": -3.92, "conduction": 1.76}, "peaks_that_it_adds_in_that_gap": [{"eV": -1.33, "state": "filled", "states_on_the_near_atoms": 0.9, "mostly_on": ["Hf275", "Hf251"]}, {"eV": 0.83, "state": "empty", "states_on_the_near_atoms": 0.8, "mostly_on": ["Hf275", "Hf251", "Hf255"]}], "bader_electrons_gained_by_the_electrode": 0.55, "bader_charges": {"Hf275": 2.31, "Hf251": 2.58, "Hf255": 2.7}, "their_changes_from_the_clean_stack": {"Hf275": -0.41, "Hf251": -0.18, "Hf255": -0.08}, "spin_on_the_near_atoms_muB": 0.92, "shift_of_the_oxide's_bands_eV_by_distance_from_that_interface": {"5 Å": -0.12, "9 Å": -0.12, "12 Å": -0.06, "15 Å": -0.01, "18 Å": 0.03}}, "LAK": {"oxide_edges_nearest_the_defect_in_the_clean_stack_eV": {"valence": -2.99, "conduction": 1.81}, "those_edges_as_the_layer_of_defects_shifts_them_eV": {"valence": -3.1, "conduction": 1.7}, "peaks_that_it_adds_in_that_gap": [{"eV": -1.08, "state": "filled", "states_on_the_near_atoms": 0.9, "mostly_on": ["Hf275", "Hf251"]}, {"eV": 0.68, "state": "empty", "states_on_the_near_atoms": 0.8, "mostly_on": ["Hf275", "Hf251", "Hf255"]}], "bader_electrons_gained_by_the_electrode": 0.55, "bader_charges": {"Hf275": 2.29, "Hf251": 2.58, "Hf255": 2.71}, "their_changes_from_the_clean_stack": {"Hf275": -0.43, "Hf251": -0.19, "Hf255": -0.08}, "spin_on_the_near_atoms_muB": 0.91, "shift_of_the_oxide's_bands_eV_by_distance_from_that_interface": {"5 Å": -0.12, "9 Å": -0.11, "12 Å": -0.05, "15 Å": 0.0, "18 Å": 0.04}}, "r²SCAN": {"oxide_edges_nearest_the_defect_in_the_clean_stack_eV": {"valence": -2.87, "conduction": 1.71}, "those_edges_as_the_layer_of_defects_shifts_them_eV": {"valence": -2.98, "conduction": 1.6}, "peaks_that_it_adds_in_that_gap": [{"eV": -0.88, "state": "filled", "states_on_the_near_atoms": 0.9, "mostly_on": ["Hf275", "Hf251"]}, {"eV": 0.73, "state": "empty", "states_on_the_near_atoms": 0.8, "mostly_on": ["Hf275", "Hf251", "Hf255"]}], "bader_electrons_gained_by_the_electrode": 0.54, "bader_charges": {"Hf275": 2.26, "Hf251": 2.53, "Hf255": 2.65}, "their_changes_from_the_clean_stack": {"Hf275": -0.41, "Hf251": -0.19, "Hf255": -0.09}, "spin_on_the_near_atoms_muB": 0.9, "shift_of_the_oxide's_bands_eV_by_distance_from_that_interface": {"5 Å": -0.11, "9 Å": -0.11, "12 Å": -0.05, "15 Å": 0.0, "18 Å": 0.04}}}, "run_times": ["search of the defect's forms with the learned potential PET-MAD, 5 runs (295 to 297 atoms): 111 to 450 s each on 16 vCPUs (AMD EPYC, Intel Xeon).", "relaxation with r²SCAN, 18 runs (295 to 297 atoms): 136 to 879 s each on 16 vCPUs (AMD EPYC).", "single point with r²SCAN, 11 runs (295 to 297 atoms): 256 to 1,535 s each on 32 vCPUs (AMD EPYC, Intel Xeon).", "relaxation with r²SCAN, 4 runs (295 atoms): 1,055 to 1,580 s each on 32 vCPUs (AMD EPYC).", "relaxations with a learned potential, and not DFT, 5 runs (295 to 297 atoms): 9 to 17 s each on one shared H100.", "single point with r²SCAN (295 atoms): 87 s on one H200.", "single point with HSE06, 2 runs (296 atoms): 221 to 417 s each on one H100.", "relaxation with HSE06 (296 atoms): 43 s on one H100.", "single point with HSE06, 6 runs (295 to 297 atoms): 170 to 282 s each on one H200.", "relaxation with HSE06, 5 runs (295 to 296 atoms): 48 to 129 s each on one H200.", "single point with LAK, 6 runs (295 to 297 atoms): 731 to 2,349 s each on 32 vCPUs (AMD EPYC).", "survey of an interstitial's places with the learned potential PET-MAD, 2 runs (297 atoms): 100 to 142 s each on 16 vCPUs (AMD EPYC).", "single point with PBEsol, 5 runs (295 to 297 atoms): 467 to 1,119 s each on 32 vCPUs (AMD EPYC)."]}